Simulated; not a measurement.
{"formula": "PrTe2Se", "space_group": "Cmcm", "property": "optical response and colour of a metal", "method": {"name": "r²SCAN+rVV10", "program": "our DFT code", "known_error": "In our tests on 21 metals, its reflectance near 633 nm missed the measured one by 4 percentage points in the median, but by 19 to 28 in copper, TiN and AuAl₂, and in an earlier test by 38 in VN."}, "notes": ["The spectrum is that of independent particles, without local fields or spin–orbit coupling. The free electrons' damping isn't calculated, but taken as 0.1 eV. The transitions between bands are smeared by 0.1 eV, and their lifetimes, which would smooth peaks and dips, are left out.", "The lowest plasmon is taken as the first energy at which ε₁ rises through zero with an ε₂ under 2, or under 5 if that zero is sharp. The strongest peak of energy loss can lie far higher.", "The remaining notes are on the crystal's structure and ground state.", "Pr is calculated as trivalent, with its 4f electrons held in the core, so their moment and levels are left out. Its PAW file is pslibrary's, regenerated with an added f projector that was set by agreement with VASP.", "The ground state's values with spin–orbit coupling are our DFT code's without it, plus the changes that VASP finds in r²SCAN, since our DFT code can't add it with our PAW files that hold 4f electrons in the core."], "caution": "The crystal's structure or ground state is in some doubt; see the notes after the results.", "structure": {"cell": {"a": 4.296, "b": 25.612, "c": 4.281}, "sites": [["Pr", "4c", 0, 0.1776, 0.25], ["Te", "4c", 0, 0.5737, 0.25], ["Te", "4c", 0, 0.9265, 0.25], ["Se", "4c", 0, 0.2954, 0.25]], "relaxed_in": "r²SCAN+rVV10", "starting_structure": "a calculated one from the Materials Project"}, "values": {"unscreened_plasma_energy_of_free_electrons_eV": 6.42, "least_unscreened_plasma_energy_over_polarisations_eV": 0.35, "polarisation_of_plasmon_and_onset": "along a", "lowest_plasmon_eV": 2.94, "interband_onset_eV": null, "width_of_clear_window_above_plasmon_eV": 0.0, "reflectance_percent": {"450 nm": 39, "550 nm": 52, "633 nm": 68, "650 nm": 68}, "permittivity_at_633_nm": {"ε1": -3.4, "ε2": 2.1}, "dip_in_reflectance": {"wavelength_nm": 410, "reflectance_percent": 23}, "interband_ε2": {"0.5 eV": 12, "0.75 eV": 21, "1 eV": 7.4, "1.25 eV": 3.9, "1.5 eV": 2.5, "2 eV": 1.7, "3 eV": 3.0, "5 eV": 10}, "plasmonic_quality_−ε1/ε2_at_633_nm": 1.6, "colour_CIELAB": {"L*": 78, "a*": 11, "b*": 18, "C*": 21}, "sunlight_absorbed_by_an_opaque_piece_percent": 40, "daylight_through_a_10_nm_film_percent": 55, "width_of_hyperbolic_range_eV": 2.0, "absorption_of_a_small_sphere_in_water_um2_per_um3": {"400 to 700 nm": 30, "700 to 1350 nm": 1.1}, "mean_interband_ε2_from_800_to_2500_nm": 9.5}, "ground_state": {"method": "r²SCAN+rVV10", "program": "our DFT code", "energy_above_hull_meV_per_atom": 5, "magnetic_order_without_4f_moments": "none"}, "notes_on_the_results": {"notes": ["A reflectance is a flat surface's at normal incidence, and the colour is that of its mirror reflection in daylight. They and ε are means over polarisations. The film is free-standing, and the sunlight is AM1.5G. The sphere is far smaller than the wavelength, and a value for a range is a mean over photon energy. The dip is the lowest clear local minimum from 390 to 750 nm, and its place is only rough.", "The crystal is so anisotropic that the film is calculated from the whole tensor of ε, and not from its mean. The film's value is the daylight that passes through flat grains which are much wider than the wavelength, averaged over all their orientations, for unpolarised light that falls face on. A single crystal 10 nm thick would pass 45 to 64%, depending on its orientation. A film whose grains are far smaller than its thickness would pass 54%, by Bruggeman's effective medium. We haven't tested either model of the grains against a measured film, and grains of a size between them can give a value outside both.", "The free electrons' plasma energy is 6.42 eV (7.9 along a, 0.3 along b and 7.8 along c). The plasmon is given for light polarised along a, where the crystal conducts best. With the transitions between bands, the lowest plasmon lies at 2.94 eV, where that polarisation's ε₁ rises through zero and ε₂, with the free electrons' part, is 3.3. With such a loss a zero counts only if its width is under a fifth of its energy, and this one's width is 0.49 eV. By axis, the lowest plasmons are: 2.94 eV along a, none under 8 eV along b and 2.93 eV along c.", "Up to 8 eV, the mean ε₂ of the transitions between bands has local peaks of 22 at 0.7 eV, 4.1 at 2.6 eV, 11 at 4.5 eV and 5.7 at 7.2 eV. For light polarised along a, the ε₂ of the transitions between bands is already over 1 at 0.3 eV, the lowest energy that is looked at, so no onset is given. It is over 1 at the plasmon, so no clear window, in which it would stay under 1, opens there.", "At 633 nm, by axis, ε is −11 + 2.6i along a, 11 + 1.0i along b and −11 + 2.7i along c. Depending on the polarisation, it reflects 88% along a, 29% along b and 87% along c, a contrast of 58 points by the unrounded values.", "Between 0.5 and 5 eV, a small sphere of it in water absorbs with its most prominent peak at 2.26 eV, where its cross-section for each volume is 54 μm² per μm³ and ε is −4.2 + 2.8i for the polarisation that absorbs most. The sphere's plasmon needs ε₁ near −3.5 and a small ε₂.", "From 0.3 eV, the lowest energy that is looked at, to 2.30 eV the crystal is hyperbolic: ε₁ is negative for one polarisation and positive for another, and in both larger in size than ε₂. The loss matters least at 1.40 eV, where ε is −30 + 6.2i along a, 9.1 + 0.55i along b and −30 + 6.5i along c. Its upper end is set by the negative ε₁, and just beyond it ε is −3.3 + 3.4i along c.", "Local fields would change ε most for light polarised perpendicular to its layers. The 4f electrons of Pr are held in the core, so every transition from or to them is missing.", "The remaining notes are on the crystal's structure and ground state.", "The crystal lies 5 meV per atom above another structure of this formula, one from Alexandria in space group Cmcm too, with much the same sites.", "The lower structure of this formula is probably the crystal itself, calculated on other k-points, so the energy above the hull may be only their error."]}, "run_times": {"this_property": ["Our DFT code, r²SCAN+rVV10 single point with independent-particle optics (8 atoms, 240 k-points, 74 empty bands): 40 min on 4 vCPUs (AMD EPYC)."]}}